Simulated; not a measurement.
{"formula": "YRh6Ga5", "space_group": "Cmmm", "property": "electric field gradients and quadrupole couplings", "method": {"name": "r²SCAN", "program": "dft", "known_error": "In our tests on 74 crystals, 83 quadrupole couplings of various elements lay typically 10% from the measured ones, and within 25% four times in five, though small ones can be far off."}, "notes": ["The gradients are for atoms at rest. Vzz is the tensor's principal value of largest size. A coupling is the size of eQVzz/h, for the isotope's tabulated quadrupole moment Q (Stone, IAEA, INDC(NDS)-0833, 2021). A site's number counts its element's sites in the structure's order."], "caution": "Some of these results are doubtful; see the notes after them.", "structure": {"cell": {"a": 4.285, "b": 12.877, "c": 6.305}, "sites": [["Y", "2a", 0, 0, 0], ["Rh", "4l", 0, 0.5, 0.2732], ["Rh", "8n", 0, 0.1732, 0.2603], ["Ga", "2d", 0, 0, 0.5], ["Ga", "4i", 0, 0.3313, 0], ["Ga", "4j", 0, 0.3347, 0.5]], "relaxed_in": "r²SCAN", "starting_structure": "a calculated one from the Alexandria database"}, "values": {"sites": {"Y": {"Vzz_1e21_V_per_m2": 1.25, "asymmetry": 0.48}, "Rh1": {"Vzz_1e21_V_per_m2": 2.34, "asymmetry": 0.42}, "Rh2": {"Vzz_1e21_V_per_m2": 3.56, "asymmetry": 0.38}, "Ga1": {"Vzz_1e21_V_per_m2": 4.49, "asymmetry": 0.85, "Vzz_axis": "along b", "isotope": "69Ga", "quadrupole_coupling_size_MHz": 18.6, "highest_NQR_line_MHz": 10.3}, "Ga2": {"Vzz_1e21_V_per_m2": 1.07, "asymmetry": 0.47, "Vzz_axis": "along c", "isotope": "69Ga", "quadrupole_coupling_size_MHz": 4.41, "highest_NQR_line_MHz": 2.29}, "Ga3": {"Vzz_1e21_V_per_m2": 1.46, "asymmetry": 0.39, "Vzz_axis": "along a", "isotope": "69Ga", "quadrupole_coupling_size_MHz": 6.04, "highest_NQR_line_MHz": 3.1}}}, "ground_state": {"method": "r²SCAN", "program": "dft", "energy_above_hull_meV_per_atom": 26, "magnetic_order": "none"}, "notes_on_the_results": {"notes": ["By Löwdin's projections, Ga1's p orbital along the axis of Vzz holds 0.67 electrons, and the two across it 0.75 each on average; Ga2's p orbital along the axis of Vzz holds 0.71 electrons, and the two across it 0.74 each on average; Ga3's p orbital along the axis of Vzz holds 0.72 electrons, and the two across it 0.73 each on average. These counts move charge from anions to cations, so they compare only between sites with like neighbours, and to about 0.03 electron. In our tests an imbalance of under 0.2 electron followed the gradient poorly.", "At Y, Rh1 and Rh2, a coarser mesh of k-points may change the gradient by up to a quarter, or by 0.04 × 10²¹ V/m² where it is small.", "Where the asymmetry is near 1, Vzz's sign and axis say little."]}, "run_times": {"this_property": ["r²SCAN single point with electric field gradients (12 atoms, 1,050 k-points): 20 s on 16 vCPUs (AMD EPYC).", "r²SCAN single point with electric field gradients (12 atoms, 480 k-points): 25 s on 4 vCPUs (AMD EPYC).", "r²SCAN single point (12 atoms, 480 k-points): 38 s on 4 vCPUs (AMD EPYC).", "Together these used 9.5 vCPU-minutes."]}}